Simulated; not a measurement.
{"material": "amorphous La₃₈Ti₃₃Zr₂₉ oxide", "nominal_atomic_percent": {"La": 13.52, "O": 64.41, "Ti": 11.74, "Zr": 10.32}, "how_its_cells_were_made": "The learned potential PET-MAD-S 1.6 cooled 6 melts of about 102 atoms (starting temperature 3700 to 4200 K) at 82 to 270 K/ps, with its pressure corrected to DFT's, to 45% of their starting temperature, and then to 300 K in a few ps. VASP, in r²SCAN+rVV10 without spin, then relaxed each glass's atoms and volume at 0 K. Springs kept the hot anions from pairing. So fast a quench leaves more disorder than a real glass has, and the composition may really crystallise or unmix.", "cell": "Number 3 of 6. One cell's values scatter about the glass's.", "atoms_in_the_cell": {"La": 14, "O": 67, "Ti": 12, "Zr": 11}, "structure": {"method": "A learned potential's quench, last relaxed in r²SCAN+rVV10 by our DFT code.", "cubic_cell_side_angstrom": 11.197, "positions_angstrom": {"La": [[3.19, 3.62, 0.11], [3.87, 8.86, 7.38], [8.77, 6.35, 2.31], [8.96, 5.25, 8.13], [10.84, 2.01, 2.04], [7.85, 8.79, 5.46], [10.67, 9.0, 7.9], [4.08, 2.4, 7.18], [7.74, 2.81, 4.56], [10.56, 2.07, 9.12], [5.54, 10.98, 10.16], [2.55, 7.73, 11.0], [0.42, 3.28, 5.71], [0.46, 9.13, 3.04]], "O": [[0.08, 1.03, 6.82], [10.04, 2.0, 4.4], [10.39, 7.91, 1.17], [0.05, 10.91, 9.65], [9.03, 8.94, 9.88], [8.28, 7.58, 7.74], [6.16, 4.41, 0.61], [4.72, 10.72, 1.08], [3.55, 4.4, 2.38], [8.41, 3.27, 9.22], [3.82, 1.91, 1.57], [6.33, 10.6, 3.15], [0.1, 6.68, 7.39], [7.91, 1.4, 2.59], [1.78, 5.06, 9.84], [2.27, 1.85, 5.36], [4.55, 3.66, 9.36], [2.88, 6.99, 8.61], [4.9, 6.15, 4.13], [3.4, 9.85, 9.6], [2.54, 9.56, 4.75], [3.97, 11.18, 6.42], [6.0, 1.66, 8.53], [0.41, 7.97, 9.92], [4.46, 6.2, 10.7], [0.13, 4.06, 7.94], [1.96, 9.64, 1.23], [3.96, 3.66, 5.02], [5.69, 2.86, 3.19], [2.41, 0.8, 10.89], [9.99, 10.71, 1.87], [4.45, 8.45, 2.31], [10.08, 8.18, 5.56], [1.63, 5.73, 0.96], [8.34, 0.39, 9.41], [6.53, 9.88, 8.11], [0.14, 10.7, 4.83], [7.52, 10.48, 0.8], [6.32, 6.7, 1.75], [2.92, 4.7, 7.33], [1.13, 5.46, 5.11], [7.91, 8.62, 2.91], [9.58, 5.12, 5.77], [5.47, 4.97, 6.86], [6.24, 8.42, 10.73], [5.59, 7.44, 8.28], [9.81, 1.48, 0.06], [3.42, 7.04, 5.96], [8.78, 1.96, 6.69], [9.0, 10.49, 6.87], [2.32, 1.26, 8.29], [10.75, 6.71, 3.56], [8.21, 6.65, 11.14], [8.74, 10.72, 4.44], [1.65, 9.93, 7.59], [5.34, 9.11, 5.23], [10.59, 4.69, 1.74], [4.23, 0.71, 3.73], [2.09, 7.29, 3.1], [6.41, 0.87, 5.74], [1.25, 3.44, 3.33], [0.72, 3.1, 11.16], [7.45, 4.82, 3.51], [6.15, 1.75, 0.11], [1.68, 0.86, 2.55], [10.29, 5.65, 10.11], [6.64, 5.31, 9.4]], "Ti": [[9.97, 0.49, 5.6], [1.45, 5.54, 8.16], [2.8, 0.08, 1.3], [7.06, 8.33, 8.91], [0.27, 4.84, 0.06], [5.15, 10.97, 4.96], [1.93, 11.03, 9.31], [9.99, 7.53, 10.71], [8.29, 10.77, 2.69], [10.77, 6.45, 5.51], [6.37, 6.2, 11.11], [4.17, 5.35, 5.69]], "Zr": [[4.52, 5.68, 8.68], [6.21, 8.9, 1.67], [5.57, 4.87, 2.65], [3.14, 2.53, 3.46], [3.69, 7.99, 4.08], [1.83, 11.16, 5.93], [9.35, 10.78, 10.99], [6.56, 3.21, 9.97], [1.12, 5.49, 2.96], [7.58, 0.67, 7.59], [5.77, 1.15, 2.06]]}}, "density": {"method": "The volume that VASP's r²SCAN+rVV10 gave after the learned potential's quench.", "known_error": "It was 4% from the measured density (root mean square) in 45 oxide glasses and dense films.", "g_per_cm3": 5.43}, "thermal_conductivity": {"method": "Calculated by the harmonic theory of Allen and Feldman, in r²SCAN+rVV10 without spin, by our plane-wave PAW DFT code. That relaxed the cell's atoms again at its volume, to 0.003 eV/Å, and found its force constants by perturbation theory, at 500 eV and Γ. They were interpolated to 4×4×4 wavevectors, with the long-ranged forces of the Born charges. A mode's diffusivity sums its couplings to the others by the heat flux, and we gave that sum's delta function a Gaussian's standard deviation of 1 meV, which is four spacings of the lower half of the modes. The modes have Bose–Einstein statistics, and the structure is frozen at every temperature. Anharmonicity, the long free paths of sound waves, any electrons' heat and a film's interfaces are left out.", "known_error": "It usually reads low, and it failed its check on films. For about 55 bulk oxide glasses at room temperature, it gave a median 0.8 of the measured value, and 0.65 to 1.1 for eight in ten. About a quarter of those were measured as diffusivities, which we multiplied by our own heat capacities. For 19 oxide and nitride films the median was 0.8 too, but that range was 0.5 to 1.6, and it predicted the changes between one laboratory's films no better than assuming none. In–Zn and In–Ga–Zn oxides read 0.45 to 0.75, and no oxide of Hf or Zr could be checked. Other temperatures are nearly unchecked, and the cold values can be much lower still, as Si₃N₄'s was at 100 K.", "at_300_k_w_per_m_k": 0.874, "along_x_y_and_z_at_300_k_w_per_m_k": [0.819, 0.846, 0.957], "by_temperature_w_per_m_k": {"100 K": 0.432, "150 K": 0.603, "200 K": 0.726, "250 K": 0.813, "300 K": 0.874, "400 K": 0.949, "500 K": 0.99, "600 K": 1.02}}, "dielectric_response": {"method": "Perturbation theory in r²SCAN+rVV10 by our DFT code, on a shifted 2×2×2 mesh, with the ions' part from the harmonic modes at Γ. One soft mode can dominate that part in a cell.", "known_error": "These weren't themselves checked against measurements. In 356 oxide cells both constants were a median 2% above those of a method in VASP, whose static constant erred by about 25% against measured oxides. That one was 1.6 to 1.8 times too high for five of nine films with much La or Zr, and only 0.4 to 0.6 of the four highest measured constants, those of Nb₂O₅, SrTa₂O₆, LaLuO₃ and a bismuth borate.", "electronic_dielectric_constant": 4.63, "static_dielectric_constant": 28.5, "mean_born_charges_e": {"La": 4.31, "O": -2.58, "Ti": 4.63, "Zr": 5.2}}, "notes_on_the_results": {"remarks": ["1 of the 6 melts showed Bragg peaks at first, and ended amorphous only when cooled again, faster."]}, "run_times": ["r²SCAN+rVV10 relaxation, perturbation theory with a field and Allen–Feldman sums in our DFT code (104 atoms): 719 s on 16 vCPUs (AMD EPYC)."]}